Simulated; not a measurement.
{"formula": "Ba5Dy8Zn4O21", "space_group": "I4/m", "property": "band gap under pressure", "method": {"name": "r²SCAN, from cells of slightly less and more volume with the shape and atoms relaxed, at 0 K", "program": "our DFT code", "known_error": "In our tests of r²SCAN on nine mostly stiff crystals without moments, the gap's dE/d ln V was on average 1.0 eV from the measured one and its dE/dP 7 meV per GPa, though a soft crystal's error per GPa can be many times that; none of those tests used our PAW files with 4f in the core."}, "notes": ["With 4f held in the core, the band edges are those of the other electrons, and the real crystal may have a 4f level between them.", "The remaining notes are on the crystal's structure and ground state.", "Dy is calculated as trivalent, with its 4f electrons held in the core, so their moment and levels are left out. Its PAW file is pslibrary's, regenerated with an added f projector that was set by agreement with VASP.", "The gap in r²SCAN is usually too narrow, but the 4f levels that are left out, above all Pr's and Tb's, can really lie inside a wide gap, and make the real one narrower still."], "caution": "Some of these results are doubtful; see the notes after them.", "structure": {"cell": {"a": 13.743, "c": 5.701}, "sites": [["Ba", "2a", 0, 0, 0], ["Ba", "8h", 0.1392, 0.4649, 0], ["Dy", "8h", 0.1676, 0.7527, 0], ["Dy", "8h", 0.3571, 0.5881, 0], ["Zn", "8h", 0.0406, 0.2509, 0], ["O", "2b", 0, 0, 0.5], ["O", "8h", 0.037, 0.6284, 0], ["O", "16i", 0.0476, 0.8221, 0.2491], ["O", "16i", 0.1476, 0.2583, 0.2467]], "relaxed_in": "r²SCAN", "starting_structure": "a measured one from the Crystallography Open Database"}, "values": {"gap_slope_with_pressure_meV_per_GPa": 0.8, "gap_slope_with_log_volume_eV": -0.1, "least_direct_gap_slope_with_log_volume_eV": -0.24, "hydrostatic_bulk_modulus_GPa": 134}, "ground_state": {"method": "r²SCAN", "program": "our DFT code", "energy_above_hull_meV_per_atom": 0, "band_gap_eV": 3.83, "magnetic_order_without_4f_moments": "none"}, "notes_on_the_results": {"notes": ["With 2% less and more volume (steps of 0.02 in ln V), and the shape and atoms relaxed, the pressure changes by +2.80 and −2.55 GPa, which is a bulk modulus of 134 GPa. Each 1% of volume changes a by 0.36% and c by 0.28%.", "The r²SCAN gap changes by +1 meV when squeezed and by −3 meV when stretched, so dE/d ln V is −0.10 eV and dE/dP is 0.8 meV per GPa. The two sides differ, so that slope is rough.", "The least direct gap changes by +3 meV when squeezed and by −6 meV when stretched, so its dE/d ln V is −0.24 eV and its dE/dP is 1.8 meV per GPa. The two sides differ, so that slope is rough.", "A slope of under 1 eV in the volume is within the method's error, so even its sign is unsure."]}, "run_times": {"this_property": ["Our DFT code, r²SCAN relaxation in a fixed cell, 5 runs (38 atoms, 81 k-points): from 23 s (1 step) to 69 s (5 steps) on 16 vCPUs (Intel Xeon), summing to 3.7 min.", "Our DFT code, r²SCAN single point with band energies, 3 runs (38 atoms, 24 k-points, bands at 36 k-points): 31 to 35 s each on 16 vCPUs (Intel Xeon), summing to 98 s.", "Together these used 85 vCPU-minutes."]}}